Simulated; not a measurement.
{"formula": "RbTl2UTe4", "space_group": "P2/m", "property": "altermagnetism and spin splitting", "method": {"name": "r²SCAN+rVV10", "program": "dft", "known_error": "Its classing of a given order agreed with a second analysis for all 137 antiferromagnets in our tests, so it is as sure as the calculated order and structure."}, "notes": ["These values belong to the calculated collinear order, which may well not be the real one, and another order would have others.", "The values leave out spin–orbit coupling.", "The remaining notes are on the crystal's structure and ground state.", "A partly filled 5f shell has several states in r²SCAN, and a calculation can end in one that is up to 0.1 eV per atom above the lowest, with another gap and another ranking of the magnetic orders. In our tests, r²SCAN's volumes for metals with moments on uranium ran from 4% too small to 7% too large.", "The moments on uranium are the spins alone, without the orbital moment, which opposes the spin and is usually as large or larger. The real moments on uranium, and their order, may be quite different, and in many such metals they vanish.", "DFT can miss strong correlation in the 5f bands of uranium, so the real states at the Fermi level may be quite different.", "r²SCAN+rVV10 can give a metal moments that are too large, or that the real one lacks, and can choose the wrong order."], "structure": {"cell": {"a": 8.04, "b": 4.51, "c": 8.585, "beta": 107.57}, "sites": [["Rb", "1a", 0, 0, 0], ["Tl", "1e", 0.5, 0.5, 0], ["Tl", "1g", 0.5, 0, 0.5], ["U", "1f", 0, 0.5, 0.5], ["Te", "2m", 0.2256, 0, 0.7089], ["Te", "2n", 0.2451, 0.5, 0.2959]], "relaxed_in": "r²SCAN+rVV10", "starting_structure": "a calculated one from the Alexandria database"}, "values": {"is_altermagnet": false, "largest_spin_moment_within_a_sphere_μB": 2.12}, "ground_state": {"method": "r²SCAN+rVV10", "program": "dft", "energy_above_hull_meV_per_atom": 81, "magnetic_order": "antiferromagnetic"}, "notes_on_the_results": {"notes": ["In the calculated order, spins are parallel out to 8.04 Å, and opposed in all of the U–U pairs at 8.59 Å and in none at 9.02 Å. The real crystal's pattern can be another.", "It isn't an altermagnet, since a translation takes one spin's atoms to the other's, which makes the two spins' bands the same at every k-point. None of the orders that were searched is one."]}}